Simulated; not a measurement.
{"step": "HCHO* → HCO* + H*", "covered_by": "hfac*, 3 in the cell, or 1.9 a nm²", "abbreviations": {"hfac": "hexafluoroacetylacetonate, C5HO2F6"}, "face": "Ir(111)", "about": "Part of a network of reactions for the thermal atomic layer deposition of Ir on itself. The slab was cut from the crystal at rev-vdW-DF2's lattice (a = 3.859 Å), and is 11.1 Å thick, with its lowest 67% of atoms held. In rev-vdW-DF2's tests of this slab with Cl, CO and an adatom, a finer k-mesh than the energies' moved an energy of adsorption by up to 0.02 eV (1.0%), a wider cell (where the site was the same) by 0.05 eV (2.3%), and more held layers by 0.06 eV (2.9%), where the percentages are of those energies' mean size.", "method": "Plane-wave PAW DFT in our DFT code. rev-vdW-DF2 made the structures and vibrations, from starts that learned potentials proposed, and r²SCAN+rVV10, optB88-vdW and RPBE are single points on those structures. optB88-vdW is close kin to rev-vdW-DF2, so their agreement shows little. RPBE has no dispersion, so it binds large fragments too weakly, to the slab and to each other. A star marks what is adsorbed. Energies are electronic, with no zero-point energy unless they say so. PET-MAD ran with D3 dispersion. The slab is Ir150, with its lowest 100 atoms held, in a cell of 1.61 nm² by 30 Å, with a dipole correction. Its k-mesh is 2×2 shifted for structures and 3×3 shifted for energies, which are extrapolated from a Gaussian smearing of 0.2 eV. Each energy had a search for lower electronic states. rev-vdW-DF2's also tested for a magnet, and the other methods have spin only where it found one. In a bond or a structure the slab's atoms are marked (s) and the layer's (l), and z is from the slab's highest atom under the layer alone. Atoms count as bonded within 1.22 times the sum of their covalent radii plus 0.1 Å, and hollows of different stacking aren't told apart. Wavenumbers are with the slab held still, so by the reduced mass the stretch of a bond to one of its atoms is too low, by up to about half where that atom is much the lighter. The layer is held still too, so the stretch of a heavy atom's bond to one of its light atoms can be several times too low. The layer's copies are spectators, and whatever the equation names is added to them. Every structure has that same count, which stay whole on the slab but are arranged anew, and its energy is taken against the layer alone, as its own search arranged it, which needn't be the lowest way. What is added can squeeze the spectators into the rest of a small cell, which can cost more than on a wide face at this coverage. Only a metal atom that is added, bare or in a complex, may bond to spectators, and not if one of its ligands is their like. Any other bond to one counts as another species, and so as another step. Whether such a layer would form, or last at a process's temperature, isn't tested here. Each reactant and product is at its lowest found, in a cell of its own with the whole layer.", "the_layer_alone_in_rev-vdW-DF2": {"copies_by_their_bonds": {"C to 1 Ir (×2); O to 1 Ir (×2)": 3}}, "search": "The learned potential PET-MAD began 18 scans and 40 guesses with the bonds half made, tried tops in 64 further arrangements of the spectators, and refined the lowest. DFT tried 3 of its lowest paths, and a lower one may exist. Moves between sites, of the spectators too, are taken to be faster than the step.", "known_errors": ["Against 15 barriers of small molecules on Ru, Rh, Ir and NiAl, derived from measurements (three are those of functionals that match molecular beams, one of them RPBE), the mean absolute error was 0.41 eV (46% of the mean size) in rev-vdW-DF2, 0.50 (55%) in r²SCAN+rVV10, 0.35 (39%) in optB88-vdW and 0.16 (18%) in RPBE. On average rev-vdW-DF2 put the 7 from the gas 0.56 eV (77%) too low, the 5 splittings on the surface 0.29 eV (31%) too low and the 3 recombinations 0.28 eV (22%) too high. In rev-vdW-DF2, 29 differences between them of over 0.2 eV (0.87 on average) were 58% off, and 86% had the right sign. So rev-vdW-DF2 missed our pass mark (0.2 eV and 25%, with differences under 50% off and 85% right in sign). RPBE met it. Trends between faces are barely tested. No measured case had a halogen, a precursor or a large ligand, or was on Mo or a silicide.", "That check is of clean faces. Among spectators only two values were checked, water's binding among O on Ru and CO's barrier to burning among O on Rh (with 0.44 of a layer, against the measured 0.5), and the mean absolute error was 0.18 eV (20% of the mean size) in rev-vdW-DF2, 0.33 (37%) in r²SCAN+rVV10, 0.18 (21%) in optB88-vdW and 0.27 (30%) in RPBE. These are too few for a pass.", "A lower arrangement may exist. A fragment that is no step's reactant has seldom had such a start.", "Of 161 random states and tops on covered faces, a search twice as long from another seed found one lower by over 0.1 eV for 29 (18%), by 1.12 eV at most, and only a higher one for 25. It found one for 1 of the 2 that had none.", "In 14 random cases with no spin in the narrower cells, VASP's r²SCAN+rVV10 gave the saddles' heights over their two ends within 0.008 eV of this program's on average (1.0% of their mean size), and 0.04 eV at worst."], "outcome": "The top is a saddle that was converged on DFT's forces, with a negative curvature along its mode. DFT relaxations from its two sides gave the structures before and after it. Those could stop at 0.05 eV/Å, so either may be a shelf and no true minimum. The saddle's mode hardly changes the reacting C–H distance, so it's mainly another motion, such as a turn, a slide or an approach to the slab.", "top_above_the_reactants_eV": {"covered": {"rev-vdW-DF2": 0.27, "r²SCAN+rVV10": 0.2, "optB88-vdW": 0.31, "RPBE": 0.59, "range": "0.39 eV, 114% of their mean size (0.11 eV without RPBE)"}, "clean": {"rev-vdW-DF2": 0.18, "r²SCAN+rVV10": 0.21, "optB88-vdW": 0.2, "RPBE": 0.14}}, "top_above_the_free_molecule_eV": {"covered": {"rev-vdW-DF2": -0.77, "r²SCAN+rVV10": -1.11, "optB88-vdW": -0.72, "RPBE": 0.54, "range": "1.65 eV, 210% of their mean size (0.39 eV without RPBE)", "signs": "differ, but only by RPBE's"}, "clean": {"rev-vdW-DF2": -0.89, "r²SCAN+rVV10": -1.12, "optB88-vdW": -0.83, "RPBE": -0.12}}, "top_above_the_products_eV": {"covered": {"rev-vdW-DF2": 0.82, "r²SCAN+rVV10": 0.82, "optB88-vdW": 0.85, "RPBE": 1.2, "range": "0.38 eV, 41% of their mean size (0.03 eV without RPBE)"}, "clean": {"rev-vdW-DF2": 0.81, "r²SCAN+rVV10": 0.92, "optB88-vdW": 0.81, "RPBE": 0.83}}, "reaction_energy_eV": {"covered": {"rev-vdW-DF2": -0.55, "r²SCAN+rVV10": -0.62, "optB88-vdW": -0.54, "RPBE": -0.61, "range": "0.08 eV, 14% of their mean size (0.08 eV without RPBE)", "signs": "agree"}, "clean": {"rev-vdW-DF2": -0.62, "r²SCAN+rVV10": -0.71, "optB88-vdW": -0.61, "RPBE": -0.69}}, "rise_of_the_top_from_the_clean_face_eV": {"rev-vdW-DF2": 0.12, "r²SCAN+rVV10": 0.01, "optB88-vdW": 0.11, "RPBE": 0.66, "range": "0.65 eV, 289% of their mean size (0.11 eV without RPBE)", "signs": "too near zero to tell"}, "rates": {"about": "By transition-state theory, at kT/h over the highest in free energy of the top and the two sides, with no tunnelling, diffusion or count of equivalent paths. Where two fragments meet, a constant is per site, and is to be multiplied by both coverages. The adsorbate's atoms vibrate harmonically on a rigid slab, with imaginary modes and those under 50 cm⁻¹ raised to that, which understates the entropy of what is loosely bound. They leave out the layer's own vibrations and the entropy of its arrangements.", "°C": [200, 300, 400], "forward": {"rev-vdW-DF2_zero_point_change_to_the_top_eV": -0.09, "rev-vdW-DF2_prefactor_over_the_top_at_300_°C_per_s": "6.9e+12", "log10_rate_constant_per_s": {"rev-vdW-DF2": [10.8, 11.2, 11.5], "r²SCAN+rVV10": [11.6, 11.9, 12.0], "optB88-vdW": [10.4, 10.9, 11.2], "RPBE": [7.4, 8.4, 9.1], "range": [4.2, 3.5, 2.9], "range_without_RPBE": [1.2, 1.0, 0.8]}}, "backward": {"rev-vdW-DF2_zero_point_change_to_the_top_eV": 0.03, "rev-vdW-DF2_prefactor_over_the_top_at_300_°C_per_s": "3.1e+12", "log10_rate_constant_per_s": {"rev-vdW-DF2": [3.4, 5.0, 6.1], "r²SCAN+rVV10": [3.5, 5.0, 6.1], "optB88-vdW": [3.1, 4.8, 5.9], "RPBE": [-0.6, 1.6, 3.2], "range": [4.1, 3.4, 2.9], "range_without_RPBE": [0.4, 0.2, 0.2]}}, "from_the_gas": {"about": "Of an ideal gas that is trapped at every collision, and then either leaves or takes this step, on 15 sites a nm². It assumes a free way to where the path begins, which may be a ready hole in the layer, so the real chance may be orders of magnitude lower.", "collisions_per_site_and_s_at_10_Pa": [15000.0, 13000.0, 12000.0], "log10_chance_per_collision_if_the_way_in_is_free": {"rev-vdW-DF2": [0.0, 0.0, 0.0], "r²SCAN+rVV10": [0.0, 0.0, 0.0], "optB88-vdW": [0.0, 0.0, -0.1], "RPBE": [-10.6, -9.5, -8.7], "range": [10.6, 9.5, 8.7], "range_without_RPBE": [0.0, 0.0, 0.1]}}}, "in_rev-vdW-DF2": {"apart": {"HCHO*": "C to 1 Ir; O to 2 Ir", "HCO*": "C to 1 Ir; O to 1 Ir", "H*": "H to 1 Ir"}, "along_the_path": {"before": {"eV_against_the_top_on_the_structures_mesh": -0.05, "parting_C1–H3_Å": 1.11, "bonded": "C to 1 Ir; O to 1 Ir"}, "top": {"eV_against_the_top_on_the_structures_mesh": 0.0, "parting_C1–H3_Å": 1.16, "bonded": "C to 1 Ir; O to 1 Ir"}, "after": {"eV_against_the_top_on_the_structures_mesh": -0.73, "parting_C1–H3_Å": 2.71, "bonded": "C to 1 Ir; H to 1 Ir; O to 1 Ir"}}, "at_the_top": {"bonds_to_the_slab_Å": {"C1–Ir(s)": [2.14], "O4–Ir(s)": [2.03]}, "own_bonds_Å": {"C1–H2": 1.11, "C1–H3": 1.16, "C1–O4": 1.35}, "bader_charge_e": -0.37, "bader_charges_e": {"C1": 0.45, "H2": 0.1, "H3": 0.01, "O4": -0.94}, "work_function_eV": {"the_layer_alone": 6.14, "with_it": 6.09}, "wavenumbers_cm-1": "134i 204 253 397 442 531 973 1093 1145 1322 2268 2926", "to_the_nearest_spectators_Å": ["H2–F(l) 2.59", "O4–H(l) 2.64", "C1–O(l) 2.97"], "structure_Å": "C1 0.00 0.00 1.83; H2 0.69 0.33 2.63; H3 -0.08 -1.16 1.89; O4 -1.23 0.55 1.88; Ir(s) 0.93 0.46 -0.04; Ir(s) -1.77 0.49 -0.08; F(l) 0.82 2.33 4.28; H(l) -3.64 1.37 2.58; O(l) 2.47 -1.63 2.02"}}, "notes": ["Some of the clean face's values are from a cell of another width.", "On the clean face, the saddle's mode hardly changes the reacting C–H distance, so it's mainly another motion, such as a turn, a slide or an approach to the slab."], "doubts": ["The barrier to getting through the layer from the gas has no estimate here, and may be what limits this step.", "Some of these results are doubtful; see the notes after them."], "notes_on_the_results": {"doubts": ["In rev-vdW-DF2 1 of 3 starts of HCHO* on the clean face didn't stay as they were. The lowest of those became HCO* + H*, 0.55 eV below the given state, which may be short-lived."]}, "run_times": ["a search for a fragment's layers with the learned potential PET-MAD (234 atoms): 5,997 s on 16 vCPUs (AMD EPYC).", "anneals by molecular dynamics, and relaxations with a learned potential, and not DFT (192 atoms): 169 s on one shared H100.", "relaxations with a learned potential, and not DFT (192 atoms): 3 s on one shared H100.", "rev-vdW-DF2 relaxation of a slab in our DFT code, 4 runs (192 atoms): 476 to 725 s each on 16 vCPUs (AMD EPYC).", "a run of our DFT code that needed more memory, 3 runs (192 to 196 atoms): 425 to 608 s each on 16 vCPUs (AMD EPYC, Intel Xeon).", "a run of our DFT code that needed more memory (192 atoms): 1,212 s on 32 vCPUs (AMD EPYC).", "rev-vdW-DF2 single point on a slab in our DFT code, with a search for lower electronic states (192 atoms): 1,584 s on 60 vCPUs (Intel Xeon).", "a search for a fragment's poses with the learned potential PET-MAD (154 atoms): 419 s on 16 vCPUs (AMD EPYC).", "a search for a step's saddles with the learned potential PET-MAD, 2 runs (154 to 196 atoms): 1,771 to 5,117 s each on 16 vCPUs (AMD EPYC, Intel Xeon).", "a search for a fragment's poses among spectators with the learned potential PET-MAD (196 atoms): 994 s on 16 vCPUs (AMD EPYC).", "rev-vdW-DF2 search for a saddle and its ends in our DFT code, with the learned potential PET-MAD choosing the steps (196 atoms): 4,185 s on 16 vCPUs (Intel Xeon).", "rev-vdW-DF2 single point on a slab in our DFT code, with a search for lower electronic states, 2 runs (192 to 196 atoms): 800 to 1,171 s each on 32 vCPUs (AMD EPYC).", "r²SCAN+rVV10 single point on a slab in our DFT code, with a search for lower electronic states, 2 runs (192 to 196 atoms): 988 to 1,039 s each on 16 vCPUs (AMD EPYC, Intel Xeon).", "optB88-vdW single point on a slab in our DFT code, with a search for lower electronic states, 2 runs (192 to 196 atoms): 357 to 417 s each on 16 vCPUs (AMD EPYC, Intel Xeon).", "RPBE single point on a slab in our DFT code, with a search for lower electronic states, 2 runs (192 to 196 atoms): 267 to 304 s each on 16 vCPUs (AMD EPYC).", "rev-vdW-DF2 single point on a slab in our DFT code, with a search for lower electronic states (192 atoms): 203 s on 16 vCPUs (AMD EPYC).", "rev-vdW-DF2 force constants of an adsorbate by finite differences in our DFT code (196 atoms): 2,364 s on 16 vCPUs (Intel Xeon)."]}